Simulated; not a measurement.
{"formula": "SrZnO2", "space_group": "Pna2_1", "property": "spontaneous polarisation and its reversal", "method": {"name": "r²SCAN, by the Berry phase along a path from a relaxed non-polar structure, at 0 K", "program": "The DFT code, with our own scripts for that structure, the path, the branch and the barrier", "known_error": "In our tests on 22 ferroelectric phases, the polarisation at 0 K was typically 28% from the one measured at finite temperature and usually too high, by half or more in all five with barriers under 5 meV per atom. At worst it was 6.6 times the measured one in SrBi₂Ta₂O₉ and 3.5 times in Sn₂P₂S₆, or 1.9 and 2.3 times other published values, which we took up only after seeing those misses. No measurement tests the barrier or the field."}, "notes": ["The polarisation is the change from the reference, a non-polar structure halfway to the reversed crystal, on the one branch that the Berry phase follows over 7 points of a path from there to the crystal, which are interpolated and not relaxed. It is the charge that this route carries, and one that moves other atoms, or turns whole molecules, can give another size or the opposite sign.", "The reference was relaxed with its symmetry held, and is given with its own axes, origin and order of sites.", "The ideal field comes from the path's steepest slope of the energy against the polarisation, with the whole crystal turning over at once. Real crystals switch at far lower fields, by moving the walls between domains, if they don't break down first.", "Of six far references that were found, DFT was given only the two that a learned potential, PET-OMat, chose after relaxing each itself. No value here is the potential's.", "References were sought only in the crystal's primitive cell. An antipolar order that needs a larger cell wasn't tried, and could lie far lower, even below the crystal.", "The remaining notes are on the crystal's structure and ground state.", "The gap of an oxide of Zn, Cd, In or tetravalent Sn in r²SCAN is often half the real one."], "caution": "Some of these results are doubtful; see the notes after them.", "values": {"spontaneous_polarisation_μC_per_cm2": 60.1, "switching_barrier_upper_bound_meV_per_atom": 32.5, "polar_well_depth_upper_bound_meV_per_atom": 23.8, "ideal_switching_field_upper_bound_MV_per_cm": 32.1, "its_components_along_the_axes_μC_per_cm2": {"c": 60.0}, "quanta_between_branches_μC_per_cm2": {"c": 35.4}, "shifts_along_the_polarisation_Å": {"Sr": 0.54, "Zn": 0.61, "O1": -0.23, "O2": 0.23}, "reference_band_gap_eV": 2.87, "reference_energy_above_the_crystal_meV_per_atom": 23.8, "reference_structure": {"space_group": "Pnma", "cell": {"a": 5.165, "b": 4.914, "c": 8.712}, "sites": [["Sr", "4c", 0.0157, 0.25, 0.1269], ["Zn", "4c", 0.4622, 0.25, 0.8761], ["O", "4c", 0.0197, 0.25, 0.4045], ["O", "4c", 0.0752, 0.25, 0.839]]}}, "structure": {"cell": {"a": 6.274, "b": 7.218, "c": 5.542}, "sites": [["Sr", "4a", 0.1265, 0.1138, 0], ["Zn", "4a", 0.0728, 0.6309, 0.013], ["O", "4a", 0.0185, 0.5996, 0.3608], ["O", "4a", 0.1132, 0.1506, 0.4434]], "relaxed_in": "r²SCAN", "starting_structure": "a calculated one from the Alexandria database"}, "ground_state": {"method": "r²SCAN", "program": "dft", "energy_above_hull_meV_per_atom": 87, "magnetic_order": "none"}, "notes_on_the_results": {"notes": ["The shifts of the crystal's sites run from the reference to the crystal, and are measured from the mean of the O atoms. The largest shift in any direction is 1.05 Å, of Sr.", "The path has a hump, 32% of the way from the crystal to the reference. It may be far smaller or absent on a better path, and another route could be easier. Without the hump, the barrier would be the reference's own height.", "The path has a gap at every point that was calculated.", "The search went on to far references, which take a large shear, or a shift of over 1.2 Å for some atom or 0.56 Å as a root mean square. Their paths' values are printed only for comparison, since a real crystal may well not switch by so long a route.", "A far one, in space group I4_1/amd, lies 59.8 meV per atom above the crystal. Its unrelaxed path's barrier is 59.8 meV per atom, and it carries 60.1 μC/cm².", "A far one, in space group Pmma, lies 181 meV per atom above the crystal. Its unrelaxed path's barrier is 181 meV per atom, and it carries 60.1 μC/cm².", "The remaining notes are on the crystal's structure and ground state.", "The crystal lies 87 meV per atom above another structure of this formula, a measured one (COD 1540012) in space group Pnma."]}, "run_times": {"this_property": ["r²SCAN relaxation, 6 runs (16 atoms): from 12 s (48 k-points, 2 steps) to 24 s (36 k-points, 9 steps) on 4 vCPUs (AMD EPYC), summing to 1.8 min.", "r²SCAN single point, 4 runs: from 8 s (8 atoms, 432 k-points) to 19 s (16 atoms, 160 k-points) on 4 vCPUs (AMD EPYC), summing to 58 s.", "r²SCAN single point with band energies, 2 runs (16 atoms, 48 k-points): 8 s (bands at 69 k-points) and 10 s (bands at 76 k-points) on 16 vCPUs (AMD EPYC).", "r²SCAN single point with band energies, 7 runs: from 5 s (8 atoms, 75 k-points, bands at 13 k-points) to 13 s (16 atoms, 48 k-points, bands at 17 k-points) on 4 vCPUs (AMD EPYC), summing to 74 s.", "r²SCAN single point with Berry-phase polarisation, 19 runs (16 atoms): from 14 s to 37 s (both of those: 245 k-points) on 4 vCPUs (AMD EPYC), summing to 9.3 min.", "r²SCAN single point with Berry-phase polarisation, 9 runs (16 atoms, 210 k-points): 14 to 18 s each on 16 vCPUs (AMD EPYC), summing to 2.4 min.", "The learned potential PET-OMat, screening of polarisation-switching paths (16 atoms, 6 paths): 28 s on 4 vCPUs (AMD EPYC).", "Together these used 98 vCPU-minutes."]}}